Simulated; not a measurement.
{"material": "amorphous SiO₂/largely crystalline HfO₂ with an oxide layer of 50% Ba and 50% La, at 3.6×10¹⁴ cations/cm²", "family": "thinner and thicker dipole layers between amorphous silica and largely crystalline hafnia", "design": {"dopant": "La", "codopant": "Ba", "share": 50, "cations": 4}, "added_cations_1e14_per_cm2": {"Ba": 1.81, "La": 1.81}, "method": "Learned potentials made this structure. NEP89 quenched the two films, and PET-MAD relaxed them, and then, with every mass set to 25 u, melted the middle of the stack at 5000 K, held it at 3200 K for 4.5 ps, cooled it to 1400 K in 9 ps and then to 100 K, and relaxed it. r²SCAN at 500 eV (PAW, Γ point, dipole correction) then relaxed it for up to 12 steps, towards 0.12 eV/Å. Atoms tagged 0 stayed where the potentials put them, and those tagged 2 moved as one body. The undoped stacks' and crystalline oxides' values were calculated beforehand in the DFT code, with the same PAW files. A threshold shift is the vacuum step of a blank, which is the same stack with a layer of HfO₂, less this stack's. The blank's layer has as many cations as this one. What HSE06 adds to the blank is taken from a blank with eight. No cell was tested for whether bonds still join the silica to the hafnia.", "check_against_measurements": "At this dose the method failed its check. With La, Al and Y, mean shifts from the blank were 0.165 V off, where predicting no shift gives 0.166, though the three came out in the measured order. From the stack with no layer, which wasn't the check's zero, they were 0.05 V off. The measured values were interpolated or scaled from other doses, and the other elements and quantities are unchecked at this one. No measured shift was compared for Ba. Measured with La alone, in other stacks: −55 mV for each 10¹⁴/cm² (Suarez-Segovia et al., IEEE Electron Device Letters), and −0.35 V from a cap of unknown dose (Sato et al., VLSI Symposium 2008).", "limits": "There is no silicon channel, gate metal or fixed charge, and the layer was put at the interface by hand. The potentials have no explicit long-range electrostatics. PET-MAD's energies favour large dipoles more than r²SCAN's do, so it probably exaggerates differences between layers. The slab's free faces can set its gap. The melt's height is fixed by an assumed volume for each oxide, which the added thickness mostly repeats.", "note": "This is one small glass. Its step scatters from glass to glass by 0.6 to 1.2 V, depending on the layer, so only the mean of many is a prediction. A state's shares are as the DFT code divides it among the atoms, and another division would give other shares.", "zero_of_the_shifts": "The blank only adds HfO₂ to HfO₂, which should shift nothing, yet its vacuum step lies 0.21 ± 0.05 V from that of the stack with no layer, for an unknown cause. So the zero of these shifts is unsure by about that much, and those from the blank were mostly more negative than the measured ones.", "threshold_shift_of_all_cells_V": {"mean": -0.642, "standard_error": 0.069, "cells": 128, "mean_from_the_stack_with_no_layer": -0.429}, "r2SCAN": {"vacuum_step_hafnia_less_silica_eV": -0.087, "slab_gap_eV": 4.039, "highest_filled_state_shares": {"O": 0.94, "Si": 0.0, "Hf": 0.04, "La": 0.01, "Ba": 0.01}, "lowest_empty_state_shares": {"O": 0.59, "Si": 0.28, "Hf": 0.01, "La": 0.1, "Ba": 0.02}, "threshold_shift_V": -1.315, "largest_force_left_eV_per_angstrom": 0.105, "dopants": {"Ba": {"effective_coordination_number": 4.98, "oxygen_bond_angstrom": 2.761, "share_of_its_oxygens_on_Si": 0.5, "share_of_its_oxygens_on_Hf": 0.8}, "La": {"effective_coordination_number": 4.78, "oxygen_bond_angstrom": 2.393, "share_of_its_oxygens_on_Si": 0.6, "share_of_its_oxygens_on_Hf": 0.6}}, "Si_O_Si_bridges": 43, "oxygens_on_one_Si": 10, "O_O_bonds": 0}, "structure_from_the_learned_potentials": {"cell_angstrom": [10.5, 10.5, 28.0], "elements": "O O O Si O Si Si Si Si O O O Si O O Si O O Si O Si O O Si O Si O Si O Si O O O O O Si O O Si O Si O O O O O O Si O O O O O O O Si O Si Si Si Si O Si O O O O O Si O O O O Hf O Hf Hf O O O O O O O O O Hf Hf O O O Hf O Hf O O O O Hf O Hf O O O Hf O Hf Hf O O O O Hf Hf Hf O Hf Hf O Hf O O O Hf Hf Hf O O O Hf O Hf O O O O O O O O Hf O O O O O O O La Ba La O Ba", "tags": "101001111001011111000011000010001111110101010010000100011110101101010100221221221222211121211122222122112111212212211112111122121221112121111222111111111", "positions_angstrom": [[4.433, 5.7, 11.548], [8.64, 5.703, 7.628], [2.034, 9.72, 9.233], [5.654, 4.928, 6.819], [6.681, 10.021, 8.928], [5.329, 0.325, 8.684], [3.368, 2.274, 13.604], [3.377, 4.45, 11.48], [1.25, 4.588, 9.27], [6.353, 4.644, 8.265], [8.553, 8.902, 7.51], [4.594, 0.774, 10.066], [1.719, 0.686, 8.609], [9.662, 1.769, 11.509], [8.503, 7.494, 12.52], [8.602, 0.617, 10.864], [4.397, 9.592, 8.143], [4.0, 3.202, 10.654], [2.967, 1.622, 6.04], [2.766, 3.223, 5.729], [8.082, 9.222, 9.008], [2.188, 3.916, 8.098], [7.798, 7.998, 10.018], [3.426, 1.684, 10.718], [8.873, 7.211, 5.481], [7.969, 4.474, 8.475], [9.904, 9.843, 5.469], [2.728, 4.519, 6.683], [0.078, 3.488, 9.643], [0.227, 0.651, 6.01], [0.451, 7.987, 6.851], [4.494, 1.259, 5.547], [10.033, 4.096, 14.18], [9.241, 10.13, 9.738], [8.318, 4.322, 10.058], [3.292, 8.733, 8.974], [1.977, 1.592, 9.953], [5.957, 8.018, 11.911], [8.563, 2.838, 6.087], [3.196, 1.275, 12.29], [8.208, 5.837, 6.058], [7.938, 1.846, 9.99], [2.876, 1.287, 7.634], [7.776, 4.767, 15.196], [8.455, 3.114, 7.701], [5.592, 3.574, 5.953], [2.521, 1.717, 14.862], [9.53, 8.482, 6.297], [0.432, 0.506, 7.626], [6.58, 5.996, 6.01], [1.726, 0.815, 5.348], [4.245, 5.119, 18.724], [4.114, 5.325, 6.944], [0.811, 6.047, 8.637], [7.326, 1.817, 5.672], [7.549, 8.333, 11.608], [3.712, 7.642, 13.054], [2.74, 7.219, 14.362], [4.478, 7.349, 11.671], [1.43, 6.865, 7.385], [8.935, 3.533, 15.146], [1.761, 5.754, 6.234], [9.185, 2.928, 10.324], [2.041, 4.892, 10.668], [8.563, 4.352, 5.402], [1.201, 7.218, 13.916], [5.712, 1.647, 7.786], [3.839, 8.066, 10.36], [5.797, 2.002, 6.215], [7.783, 10.051, 11.827], [2.737, 7.598, 8.015], [9.898, 2.016, 5.706], [8.184, 3.39, 20.838], [9.658, 10.389, 22.223], [1.456, 10.465, 16.933], [9.66, 3.389, 22.223], [1.821, 8.639, 21.12], [6.787, 8.671, 18.921], [0.454, 5.137, 22.591], [2.934, 6.889, 20.835], [6.747, 6.861, 16.993], [5.655, 6.891, 20.641], [8.513, 1.64, 22.652], [3.262, 5.139, 22.649], [8.182, 6.892, 20.839], [3.024, 8.568, 15.248], [5.326, 3.409, 18.547], [2.836, 8.684, 17.303], [0.453, 8.64, 22.594], [9.506, 5.111, 18.792], [5.654, 10.389, 20.642], [5.409, 10.422, 18.488], [6.766, 5.168, 19.01], [0.149, 6.881, 18.501], [0.407, 3.388, 20.635], [5.702, 1.639, 22.598], [2.936, 3.389, 20.835], [8.513, 8.641, 22.652], [4.408, 3.388, 22.225], [4.028, 10.432, 16.871], [7.071, 1.64, 21.127], [3.26, 1.64, 22.648], [3.11, 3.821, 12.986], [9.267, 10.486, 16.949], [7.072, 5.14, 21.125], [9.284, 6.73, 16.875], [5.422, 6.981, 18.564], [0.153, 10.424, 18.509], [0.405, 10.388, 20.636], [9.504, 1.738, 18.67], [0.405, 6.89, 20.636], [8.514, 5.142, 22.651], [8.13, 8.613, 17.062], [7.069, 8.641, 21.128], [1.823, 5.138, 21.12], [4.217, 1.716, 18.575], [2.806, 5.268, 17.233], [2.742, 1.69, 17.08], [1.577, 3.456, 17.03], [4.405, 10.389, 22.226], [1.529, 8.691, 18.959], [6.69, 3.407, 17.054], [4.075, 3.547, 16.708], [7.995, 5.197, 17.388], [1.822, 1.64, 21.119], [9.658, 6.89, 22.223], [9.544, 8.624, 18.578], [5.702, 5.139, 22.596], [4.935, 2.296, 14.061], [4.405, 6.888, 22.226], [5.657, 3.388, 20.641], [8.024, 1.604, 17.247], [1.552, 5.169, 18.959], [6.78, 1.603, 18.95], [3.26, 8.639, 22.647], [4.265, 8.758, 18.806], [0.453, 1.64, 22.591], [8.572, 8.649, 15.149], [6.731, 10.411, 16.886], [1.55, 1.642, 18.907], [0.214, 3.427, 18.516], [2.933, 10.39, 20.836], [8.182, 10.39, 20.839], [5.701, 8.639, 22.6], [8.359, 2.002, 15.122], [4.008, 6.979, 17.154], [9.308, 3.527, 16.815], [3.285, 5.799, 15.04], [9.575, 6.576, 14.312], [10.419, 0.032, 14.633], [5.345, 4.336, 14.997], [1.498, 6.92, 17.017], [5.218, 10.027, 14.591]]}, "structure_after_r2SCAN": {"cell_angstrom": [10.5, 10.5, 28.0], "elements": "O O O Si O Si Si Si Si O O O Si O O Si O O Si O Si O O Si O Si O Si O Si O O O O O Si O O Si O Si O O O O O O Si O O O O O O O Si O Si Si Si Si O Si O O O O O Si O O O O Hf O Hf Hf O O O O O O O O O Hf Hf O O O Hf O Hf O O O O Hf O Hf O O O Hf O Hf Hf O O O O Hf Hf Hf O Hf Hf O Hf O O O Hf Hf Hf O O O Hf O Hf O O O O O O O O Hf O O O O O O O La Ba La O Ba", "tags": "101001111001011111000011000010001111110101010010000100011110101101010100221221221222211121211122222122112111212212211112111122121221112121111222111111111", "positions_angstrom": [[4.474, 5.873, 11.445], [8.64, 5.703, 7.628], [2.044, 9.724, 9.209], [5.654, 4.928, 6.819], [6.681, 10.021, 8.928], [5.332, 0.343, 8.691], [3.38, 2.605, 13.555], [3.432, 4.623, 11.372], [1.256, 4.606, 9.263], [6.353, 4.644, 8.265], [8.553, 8.902, 7.51], [4.602, 0.84, 10.065], [1.719, 0.686, 8.609], [9.633, 1.813, 11.525], [8.612, 7.672, 12.464], [8.597, 0.662, 10.818], [4.392, 9.664, 8.06], [4.015, 3.334, 10.56], [2.967, 1.622, 6.04], [2.766, 3.223, 5.729], [8.082, 9.222, 9.008], [2.188, 3.916, 8.098], [7.816, 8.002, 10.003], [3.451, 1.808, 10.688], [8.873, 7.211, 5.481], [7.969, 4.474, 8.475], [9.904, 9.843, 5.469], [2.728, 4.519, 6.683], [0.099, 3.503, 9.656], [0.227, 0.651, 6.01], [0.451, 7.987, 6.851], [4.494, 1.259, 5.547], [9.998, 4.725, 14.008], [9.243, 10.154, 9.72], [8.335, 4.352, 10.054], [3.317, 8.779, 8.898], [1.994, 1.609, 9.946], [6.034, 8.063, 11.899], [8.563, 2.838, 6.087], [3.238, 1.531, 12.287], [8.208, 5.837, 6.058], [7.972, 1.892, 9.934], [2.876, 1.287, 7.634], [7.725, 5.483, 15.004], [8.455, 3.114, 7.701], [5.592, 3.574, 5.953], [2.388, 2.262, 14.752], [9.53, 8.482, 6.297], [0.432, 0.506, 7.626], [6.58, 5.996, 6.01], [1.726, 0.815, 5.348], [4.18, 5.829, 18.518], [4.114, 5.325, 6.944], [0.811, 6.047, 8.637], [7.326, 1.817, 5.672], [7.586, 8.422, 11.58], [3.734, 7.983, 12.863], [2.771, 7.822, 14.201], [4.541, 7.514, 11.582], [1.43, 6.865, 7.385], [8.859, 4.239, 14.968], [1.761, 5.754, 6.234], [9.201, 2.969, 10.324], [2.056, 4.997, 10.616], [8.563, 4.352, 5.402], [1.256, 7.925, 13.713], [5.712, 1.647, 7.786], [3.994, 8.182, 10.226], [5.797, 2.002, 6.215], [7.724, 10.143, 11.751], [2.737, 7.598, 8.015], [9.898, 2.016, 5.706], [8.116, 4.161, 20.638], [9.59, 11.16, 22.023], [1.401, 11.155, 16.748], [9.591, 4.16, 22.023], [1.752, 9.41, 20.92], [6.727, 9.431, 18.725], [0.385, 5.908, 22.39], [2.865, 7.66, 20.635], [6.679, 7.627, 16.802], [5.586, 7.662, 20.441], [8.444, 2.412, 22.451], [3.193, 5.91, 22.449], [8.114, 7.663, 20.639], [3.148, 9.182, 15.023], [5.257, 4.129, 18.362], [2.796, 9.422, 17.083], [0.385, 9.411, 22.393], [9.435, 5.858, 18.591], [5.585, 11.16, 20.442], [5.347, 11.157, 18.298], [6.695, 5.923, 18.809], [0.111, 7.632, 18.305], [0.339, 4.16, 20.435], [5.634, 2.41, 22.398], [2.868, 4.16, 20.634], [8.445, 9.412, 22.452], [4.339, 4.159, 22.025], [3.986, 11.151, 16.675], [7.003, 2.412, 20.927], [3.192, 2.411, 22.448], [3.174, 4.122, 12.9], [9.221, 11.244, 16.758], [7.004, 5.911, 20.925], [9.208, 7.491, 16.724], [5.354, 7.721, 18.368], [0.099, 11.165, 18.317], [0.336, 11.159, 20.436], [9.442, 2.493, 18.486], [0.337, 7.661, 20.436], [8.446, 5.913, 22.45], [8.082, 9.367, 16.885], [7.001, 9.412, 20.928], [1.754, 5.909, 20.92], [4.15, 2.433, 18.42], [2.752, 5.972, 17.029], [2.689, 2.388, 16.928], [1.51, 4.177, 16.843], [4.336, 11.16, 22.026], [1.479, 9.414, 18.75], [6.617, 4.153, 16.857], [4.006, 4.206, 16.529], [7.914, 5.951, 17.207], [1.753, 2.411, 20.919], [9.59, 7.661, 22.022], [9.494, 9.38, 18.393], [5.634, 5.91, 22.395], [4.926, 2.63, 14.051], [4.337, 7.659, 22.025], [5.589, 4.16, 20.441], [7.966, 2.342, 17.076], [1.484, 5.939, 18.751], [6.716, 2.366, 18.751], [3.192, 9.41, 22.447], [4.199, 9.501, 18.607], [0.385, 2.411, 22.39], [8.471, 9.392, 14.954], [6.693, 11.148, 16.708], [1.486, 2.378, 18.708], [0.145, 4.179, 18.321], [2.864, 11.161, 20.636], [8.113, 11.161, 20.639], [5.633, 9.41, 22.4], [8.247, 2.73, 14.933], [3.92, 7.698, 17.0], [9.234, 4.262, 16.626], [3.236, 6.394, 14.908], [9.744, 7.199, 14.322], [10.367, 0.818, 14.45], [5.324, 4.82, 14.793], [1.408, 7.645, 16.757], [5.43, 10.483, 14.458]]}, "run_times": ["melt and quench of 2 cells with the learned potential PET-MAD, 64 runs (153 atoms): 1,863 to 4,908 s each on 4 vCPUs (AMD EPYC, Intel Xeon).", "r²SCAN relaxation, 128 runs (153 atoms): 119 to 816 s each on 16 vCPUs (AMD EPYC, Intel Xeon).", "HSE06 single point, 4 runs (153 atoms): 329 to 444 s each on 16 vCPUs (AMD EPYC)."]}